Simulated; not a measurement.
{"formula": "Ge2TeSe", "space_group": "R-3m", "property": "lattice thermal conductivity", "of": {"temperature_K": 300}, "method": {"name": "harmonic phonons by finite displacements in r²SCAN", "program": "Our DFT code for the forces and phonopy 4.13 for the interpolation, with our own scripts for the force constants and sums", "known_error": "In our tests of r²SCAN, 11 of 136 crystals with a measured structure had an imaginary mode, and in 7 crystals whose lowest mode was at 20i to 73i cm⁻¹, VASP's lay within 9 cm⁻¹ of it."}, "notes": ["The values leave out spin–orbit coupling.", "The remaining notes are on the crystal's structure and ground state.", "The ground state's two gaps alone don't show whether spin–orbit coupling has inverted the bands.", "With spin–orbit coupling a gap in r²SCAN is usually too narrow, unless the bands are inverted, so it needn't be nearer the real one than the gap without."], "caution": "Some of these results are doubtful; see the notes after them.", "values": {"conductivity_W_per_m_K": null}, "structure": {"cell": {"a": 4.108, "c": 20.02}, "sites": [["Ge", "6c", 0, 0, 0.2447], ["Te", "3a", 0, 0, 0], ["Se", "3b", 0, 0, 0.5]], "relaxed_in": "r²SCAN", "starting_structure": "a calculated one from the Materials Project"}, "ground_state": {"method": "r²SCAN", "program": "our DFT code", "energy_above_hull_meV_per_atom": 97, "magnetic_order": "none"}, "notes_on_the_results": {"notes": ["No conductivity was calculated, since the Boltzmann equation needs every phonon to be real.", "With so small a gap the electrons are smeared by 0.15 eV, as a metal's are, which can put some of them across it.", "There are imaginary modes at 2 of the 4 wavevectors that were calculated. The lowest calculated mode is 119i cm⁻¹ at Γ. It has 57% of its kinetic energy on Ge, 29% on Se and 15% on Te, and moves the atoms mostly perpendicular to c. So the crystal would distort at 0 K, unless zero-point motion prevents it. Heat can make such a structure stable, which harmonic phonons can't show.", "The remaining notes are on the crystal's structure and ground state.", "In r²SCAN, a gap as narrow as this crystal's is often half the real one, or less."]}, "run_times": {"this_property": ["Our DFT code, r²SCAN single point (4 atoms, 1,568 k-points): 16 s on 4 vCPUs (AMD EPYC).", "Our DFT code, r²SCAN single point, 18 runs: from 17 s (4 atoms, 1,568 k-points) to 41 s (8 atoms, 784 k-points) on 16 vCPUs (AMD EPYC), summing to 9.1 min.", "phonopy, phonon spectrum and thermal properties from given force constants (4 atoms): 1 s on 4 vCPUs (AMD EPYC).", "phonopy, phonon density of states from given force constants (4 atoms): 2 s on 4 vCPUs (AMD EPYC).", "Together these used 2.5 vCPU-hours."]}}